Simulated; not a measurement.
{"formula": "Lu", "space_group": "P6_3/mmc", "property": "relaxed structure and ground state", "method": {"name": "LAK", "program": "VASP 6.6.1", "in_general": "The crystal is relaxed with density functional theory in VASP, a plane-wave PAW code, using LAK, a meta-GGA functional, with spin. DFT starts from a learned potential's guess (PET-MAD or PET-OMat) where that lies near the starting structure, and from the starting structure too where the guess goes far. A few collinear magnetic orders are tried wherever a moment survives, and the relaxation keeps the starting symmetry unless such an order lowers it. All this is at 0 K, for perfectly ordered crystals, without zero-point energy, spin–orbit coupling, a Hubbard U or long-range dispersion forces. VASP gives the energies, forces and stresses, and our own optimiser moves the atoms and the cell, with the stress corrected for the finite cutoff."}, "values": {"volume_Å3_per_atom": 30.56, "density_g_per_cm3": 9.51, "formation_energy_eV_per_atom": 0.0, "band_gap_eV": 0.0, "magnetic_order": "ferromagnetic", "net_spin_moment_μB_per_formula_unit": 0.61, "largest_atomic_spin_moment_μB": 0.34}, "structure": {"cell": {"a": 3.52, "c": 5.695}, "sites": [["Lu", "2c", "1/3", "2/3", 0.25]], "relaxed_in": "LAK", "starting_structure": "a measured one from the Crystallography Open Database", "before_relaxation": {"space_group": "P6_3/mmc", "cell": {"a": 3.51, "c": 5.567}, "sites": [["Lu", "2c", "1/3", "2/3", 0.25]]}}, "measured": ["Measured at an unlisted temperature: a = 3.510 Å and c = 5.567 Å (Harris and Raynor, Journal of the Less-Common Metals 17, 336, 1969; COD 1538083). The relaxed volume is 2.9% larger."], "notes_on_the_results": {"notes": ["Relaxed Lu: space group P6_3/mmc, 2 atoms in the primitive cell, 30.56 Å³ per atom, 9.51 g/cm³", "Neighbours: Lu has 12 Lu (6 at 3.50 and 6 at 3.52 Å) [anticuboctahedron].", "Formation energy: 0.000 eV per atom, from hcp Lu (space group P6_3/mmc, ferromagnetic in LAK, unlike the real metal).", "Magnetism: ferromagnetic, with a net moment of 0.61 μB per formula unit (μ₀M = 0.234 T). The moments within atomic spheres, whose radii are about 0.4 of each atom's shortest bond and so grow with it, are Lu 0.34 μB.", "This is the lowest state found from seven collinear starts. On the structure relaxed from parallel spins, rougher runs with fewer k-points give the states these energies in meV per Lu, by the share of Lu–Lu pairs that are opposed: parallel, 0; half at 3.50 Å, +13.3; no moments, +45. With each relaxed and with the full k-points, the best other state lies 15.0 meV per Lu higher.", "Band gap (LAK): none, so it is a metal. The density of states at the Fermi level, averaged over about 0.1 eV, is 0.72 per eV per atom. Its spin polarisation is 14%, in favour of the minority spin."]}, "run_times": {"this_calculation": ["VASP, LAK single point, 8 runs (light settings): from 58 s (2 atoms, 847 k-points) to 9.9 min (4 atoms, 484 k-points, spin-polarised) on 4 vCPUs (AMD EPYC), summing to 24 min.", "VASP, LAK single point, 3 runs (4 atoms, spin-polarised, light settings): from 4.9 min (504 k-points) to 13 min (576 k-points) on 16 vCPUs, summing to 25 min.", "The learned potential PET-OMat, finite-difference Hessian to precondition DFT's relaxation, 5 runs: from 10 s (2 atoms) to 15 s (4 atoms) on 4 vCPUs (Intel Xeon), summing to 61 s.", "VASP, LAK relaxation, 4 runs (spin-polarised): from 7.7 min (2 atoms, 1,152 k-points, 5 steps) to 36 min (4 atoms, 225 k-points, 4 steps) on 16 vCPUs, summing to 71 min.", "VASP, LAK relaxation (4 atoms, 1,125 k-points, spin-polarised, 4 steps): 32 min on 32 vCPUs (AMD EPYC).", "VASP, LAK single point with band energies (2 atoms, 2,250 k-points, bands at 155 k-points, spin-polarised): 6.1 min on 16 vCPUs (Intel Xeon).", "Together these used 46 vCPU-hours."]}}